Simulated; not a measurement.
{"formula": "La6AuIn2", "space_group": "P-62m", "property": "Mössbauer parameters", "of": {"nucleus": "197Au"}, "method": {"name": "r²SCAN", "program": "dft", "known_error": "Those of linear gold(I) were 11 to 38% too small, and those of square-planar gold(III) up to 1.9 mm/s off, most of all where the measured one is near zero. These runs use the DFT code's usual PAW data, as the ground state did."}, "notes": ["The hyperfine field rests on the calculated magnetic order, leaves out its orbital and dipolar parts, which can be as large, and isn't given as a value. It has hardly been tested at this nucleus, and may be several times off.", "Spin–orbit coupling is left out, which can move the gradients at and beside Au and In. In our tests it moved some heavy elements' by next to nothing, and Bi's in Bi₂Se₃ by over half.", "The gradients are those of the magnetic state, whose order, uneven filling of the orbitals or slight distortion can give a site a gradient or an asymmetry that the structure's symmetry forbids.", "The line was fitted to shifts from −1.47 to +2.45 mm/s, so one outside that range may be further off.", "The remaining notes are on the crystal's structure and ground state.", "r²SCAN can give a metal moments that are too large, or that the real one lacks, and can choose the wrong order."], "caution": "The crystal's structure or ground state is in some doubt; see the notes after the results.", "structure": {"cell": {"a": 9.252, "c": 3.976}, "sites": [["La", "3f", 0.4016, 0, 0], ["La", "3g", 0.7453, 0, 0.5], ["Au", "1a", 0, 0, 0], ["In", "2d", "1/3", "2/3", 0.5]], "relaxed_in": "r²SCAN", "starting_structure": "a calculated one from the Alexandria database"}, "values": {"sites": {"Au": {"isomer_shift_mm_per_s": null, "quadrupole_splitting_mm_per_s": 3.33, "Vzz_1e21_V_per_m2": 31.4, "asymmetry": 0.07, "Vzz_axis": "along c", "contact_hyperfine_field_T": null}}}, "ground_state": {"method": "r²SCAN", "program": "dft", "energy_above_hull_meV_per_atom": 31, "magnetic_order": "ferrimagnetic", "kind_of_order_is_decided_in_this_method": false}, "notes_on_the_results": {"notes": ["The parameters are for atoms at rest. Velocities are for the γ ray of 77.3 keV. The splitting has the sign of eQVzz, for the ground level's tabulated quadrupole moment Q of +547 mb (Stone, IAEA, INDC(NDS)-0833, 2021).", "At Au the isomer shift comes out as +7.36 mm/s.", "At Au the calculation gives a contact hyperfine field of −3.0 T, counted as positive along the crystal's net spin moment.", "By Löwdin's projections in the DFT code, Au's d orbitals hold 9.49 electrons, and dxy + dx²−y² − (dxz + dyz)/2 − dz² is 0.00, with z along the axis of Vzz. These counts move charge from anions to cations, so they compare only between sites with like neighbours, and to about 0.03 electron. A positive imbalance makes Vzz more positive, but uneven p orbitals, which aren't counted, often outweigh it.", "The isomer shift is against a source in Pt, from the density at the nucleus by a straight line that is fitted to the measured shifts of 12 sites. It misses those by nearly a fifth of their range, so the shift isn't given as a value.", "The remaining notes are on the crystal's structure and ground state.", "The magnetic order is undecided, since the lowest states are too close to rank with confidence.", "In its magnetic order, a distortion shifts atoms by up to 0.04 Å, which is averaged out in the structure that is given."]}, "run_times": {"this_property": ["r²SCAN single point with electric field gradients (9 atoms, 1,440 k-points, spin-polarised): 16 min on 16 vCPUs (Intel Xeon).", "r²SCAN single point with electric field gradients on a coarser k-mesh as a check (9 atoms, 660 k-points, spin-polarised): 8.3 min on 16 vCPUs (Intel Xeon).", "r²SCAN single point (9 atoms, 432 k-points, spin-polarised): 2.2 min on 16 vCPUs (AMD EPYC).", "Together these used 7.0 vCPU-hours."]}}